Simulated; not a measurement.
{"formula": "ZnMo2O7", "space_group": "P2_1", "property": "Raman spectrum", "method": {"name": "harmonic modes at Γ, from force constants, Born charges and Raman tensors by perturbation theory in r²SCAN, with Placzek's formula for a powder's areas at 532 nm and 300 K, off resonance", "program": "The DFT code, with our own scripts for the modes, their symmetries and their areas", "known_error": "In our tests on 40 insulators, half of 110 measured Raman lines were met within 1.4%, and nine in ten within 7%; the line of largest area was the one that is measured strongest in 8 of 10 crystals (whose spectra we took from memory), and no efficiency was set against a measured one."}, "notes": ["Strongest means of largest area. Widths aren't calculated, and a narrow line may stand taller.", "Only a few kinds of bond are examined in naming a mode's motion, so it may also stretch others.", "Stability away from Γ wasn't calculated.", "The remaining notes are on the crystal's structure and ground state.", "In a wide-gap oxide of Ti, V, Nb, Ta, Mo or W, the gap in r²SCAN is typically 0 to 15% below the measured edge of absorption, by our tests."], "caution": "The crystal's structure or ground state is in some doubt; see the notes after the results.", "structure": {"cell": {"a": 5.303, "b": 8.843, "c": 7.757, "beta": 84.76}, "sites": [["Zn", "2a", 0.148, 0, 0.3988], ["Mo", "2a", 0.3249, 0.4749, 0.8893], ["Mo", "2a", 0.3853, 0.6155, 0.3385], ["O", "2a", 0.0248, 0.5058, 0.8195], ["O", "2a", 0.1965, 0.4894, 0.4658], ["O", "2a", 0.2543, 0.7882, 0.409], ["O", "2a", 0.3099, 0.0889, 0.5983], ["O", "2a", 0.4023, 0.2853, 0.8654], ["O", "2a", 0.3266, 0.5333, 0.1191], ["O", "2a", 0.4558, 0.0772, 0.244]], "relaxed_in": "r²SCAN", "starting_structure": "a calculated one from the Alexandria database"}, "values": {"lines_allowed_by_symmetry": 57, "strongest_line_cm-1": 977, "strongest_line_percent_of_area": 19, "strongest_line_efficiency_1e-9_per_cm_per_sr": 240, "total_efficiency_1e-9_per_cm_per_sr": 1300, "lines": [{"frequency_cm-1": 21, "symmetry": "A", "area_percent_of_strongest": null, "kinetic_energy_and_motion": "O 40%, Mo 39%, Zn 21%"}, {"frequency_cm-1": 50, "symmetry": "A", "area_percent_of_strongest": 43, "kinetic_energy_and_motion": "Mo 46%, O 31%, Zn 23%; shifts Mo₂O₇ groups"}, {"frequency_cm-1": 62, "symmetry": "B", "area_percent_of_strongest": 4, "kinetic_energy_and_motion": "O 50%, Mo 38%; turns Mo₂O₇ groups"}, {"frequency_cm-1": 76, "symmetry": "A", "area_percent_of_strongest": 27, "kinetic_energy_and_motion": "O 48%, Mo 40%"}, {"frequency_cm-1": 91, "symmetry": "A", "area_percent_of_strongest": 7, "kinetic_energy_and_motion": "Mo 57%, O 39%; turns Mo₂O₇ groups"}, {"frequency_cm-1": 92, "symmetry": "B", "area_percent_of_strongest": 2, "kinetic_energy_and_motion": "O 62%, Mo 36%"}, {"frequency_cm-1": 103, "symmetry": "B", "area_percent_of_strongest": 5, "kinetic_energy_and_motion": "O 58%, Mo 41%; turns Mo₂O₇ groups"}, {"frequency_cm-1": 106, "symmetry": "A", "area_percent_of_strongest": "<1", "kinetic_energy_and_motion": "O 72%, Mo 19%; bends Mo₂O₇ groups"}, {"frequency_cm-1": 113, "symmetry": "B", "area_percent_of_strongest": 1, "kinetic_energy_and_motion": "O 73%, Zn 20%; bends Mo₂O₇ groups"}, {"frequency_cm-1": 127, "symmetry": "B", "area_percent_of_strongest": 3, "kinetic_energy_and_motion": "O 69%, Mo 18%"}, {"frequency_cm-1": 143, "symmetry": "A", "area_percent_of_strongest": 10, "kinetic_energy_and_motion": "O 80%; bends Mo₂O₇ groups"}, {"frequency_cm-1": 146, "symmetry": "B", "area_percent_of_strongest": 4, "kinetic_energy_and_motion": "O 54%, Mo 30%, Zn 16%"}, {"frequency_cm-1": 159, "symmetry": "A", "area_percent_of_strongest": 6, "kinetic_energy_and_motion": "O 70%, Zn 16%"}, {"frequency_cm-1": 164, "symmetry": "B", "area_percent_of_strongest": "<1", "kinetic_energy_and_motion": "O 54%, Zn 37%"}, {"frequency_cm-1": 171, "symmetry": "B", "area_percent_of_strongest": 2, "kinetic_energy_and_motion": "Zn 48%, O 38%"}, {"frequency_cm-1": 174, "symmetry": "A", "area_percent_of_strongest": 4, "kinetic_energy_and_motion": "O 60%, Zn 21%, Mo 19%"}, {"frequency_cm-1": 183, "symmetry": "A", "area_percent_of_strongest": 8, "kinetic_energy_and_motion": "Zn 47%, O 46%"}, {"frequency_cm-1": 207, "symmetry": "A", "area_percent_of_strongest": 4, "kinetic_energy_and_motion": "O 47%, Zn 34%, Mo 18%"}, {"frequency_cm-1": 207, "symmetry": "B", "area_percent_of_strongest": 2, "kinetic_energy_and_motion": "O 48%, Zn 34%, Mo 18%"}, {"frequency_cm-1": 217, "symmetry": "A", "area_percent_of_strongest": 9, "kinetic_energy_and_motion": "O 68%, Zn 23%"}, {"frequency_cm-1": 223, "symmetry": "A", "area_percent_of_strongest": 10, "kinetic_energy_and_motion": "O 66%, Zn 24%; bends Mo₂O₇ groups"}, {"frequency_cm-1": 225, "symmetry": "B", "area_percent_of_strongest": 3, "kinetic_energy_and_motion": "O 57%, Zn 26%, Mo 18%; bends Mo₂O₇ groups"}, {"frequency_cm-1": 248, "symmetry": "B", "area_percent_of_strongest": 3, "kinetic_energy_and_motion": "O 68%, Zn 23%; bends Mo₂O₇ groups"}, {"frequency_cm-1": 253, "symmetry": "A", "area_percent_of_strongest": 7, "kinetic_energy_and_motion": "O 65%, Mo 23%; bends Mo₂O₇ groups"}, {"frequency_cm-1": 259, "symmetry": "B", "area_percent_of_strongest": 7, "kinetic_energy_and_motion": "O 77%, Mo 21%; bends Mo₂O₇ groups"}, {"frequency_cm-1": 280, "symmetry": "A", "area_percent_of_strongest": 6, "kinetic_energy_and_motion": "O 77%, Mo 20%; bends Mo₂O₇ groups"}, {"frequency_cm-1": 286, "symmetry": "B", "area_percent_of_strongest": 2, "kinetic_energy_and_motion": "O 83%; bends Mo₂O₇ groups"}, {"frequency_cm-1": 288, "symmetry": "A", "area_percent_of_strongest": "<1", "kinetic_energy_and_motion": "O 91%; bends Mo₂O₇ groups"}, {"frequency_cm-1": 311, "symmetry": "B", "area_percent_of_strongest": 6, "kinetic_energy_and_motion": "O 74%, Mo 24%; bends Mo₂O₇ groups"}, {"frequency_cm-1": 321, "symmetry": "B", "area_percent_of_strongest": 6, "kinetic_energy_and_motion": "O 91%; bends Mo₂O₇ groups"}, {"frequency_cm-1": 324, "symmetry": "A", "area_percent_of_strongest": "<1", "kinetic_energy_and_motion": "O 82%, Mo 15%; bends Mo₂O₇ groups"}, {"frequency_cm-1": 330, "symmetry": "B", "area_percent_of_strongest": 8, "kinetic_energy_and_motion": "O 89%; bends Mo₂O₇ groups"}, {"frequency_cm-1": 335, "symmetry": "A", "area_percent_of_strongest": 8, "kinetic_energy_and_motion": "O 82%, Mo 16%; bends Mo₂O₇ groups"}, {"frequency_cm-1": 343, "symmetry": "B", "area_percent_of_strongest": 2, "kinetic_energy_and_motion": "O 77%, Mo 19%; bends Mo₂O₇ groups"}, {"frequency_cm-1": 344, "symmetry": "A", "area_percent_of_strongest": 2, "kinetic_energy_and_motion": "O 85%; bends Mo₂O₇ groups"}, {"frequency_cm-1": 368, "symmetry": "B", "area_percent_of_strongest": 6, "kinetic_energy_and_motion": "O 76%, Mo 17%; bends Mo₂O₇ groups"}, {"frequency_cm-1": 370, "symmetry": "A", "area_percent_of_strongest": 14, "kinetic_energy_and_motion": "O 85%; bends Mo₂O₇ groups"}, {"frequency_cm-1": 381, "symmetry": "A", "area_percent_of_strongest": 6, "kinetic_energy_and_motion": "O 89%; bends Mo₂O₇ groups"}, {"frequency_cm-1": 391, "symmetry": "B", "area_percent_of_strongest": 4, "kinetic_energy_and_motion": "O 89%; bends Mo₂O₇ groups"}, {"frequency_cm-1": 400, "symmetry": "B", "area_percent_of_strongest": 4, "kinetic_energy_and_motion": "O 85%; bends Mo₂O₇ groups"}, {"frequency_cm-1": 409, "symmetry": "A", "area_percent_of_strongest": 4, "kinetic_energy_and_motion": "O 90%; bends Mo₂O₇ groups"}, {"frequency_cm-1": 427, "symmetry": "A", "area_percent_of_strongest": 7, "kinetic_energy_and_motion": "O 56%, Mo 43%"}, {"frequency_cm-1": 428, "symmetry": "B", "area_percent_of_strongest": "<1", "kinetic_energy_and_motion": "O 65%, Mo 33%; bends Mo₂O₇ groups"}, {"frequency_cm-1": 780, "symmetry": "A", "area_percent_of_strongest": 5, "kinetic_energy_and_motion": "O 85%; stretches Mo–O antisymmetrically"}, {"frequency_cm-1": 795, "symmetry": "B", "area_percent_of_strongest": 3, "kinetic_energy_and_motion": "O 86%; stretches Mo–O antisymmetrically"}, {"frequency_cm-1": 813, "symmetry": "A", "area_percent_of_strongest": 24, "kinetic_energy_and_motion": "O 81%, Mo 19%; stretches Mo–O antisymmetrically"}, {"frequency_cm-1": 819, "symmetry": "B", "area_percent_of_strongest": 6, "kinetic_energy_and_motion": "O 79%, Mo 21%; stretches Mo–O antisymmetrically"}, {"frequency_cm-1": 852, "symmetry": "A", "area_percent_of_strongest": 12, "kinetic_energy_and_motion": "O 82%, Mo 18%; stretches Mo–O antisymmetrically"}, {"frequency_cm-1": 864, "symmetry": "B", "area_percent_of_strongest": 4, "kinetic_energy_and_motion": "O 81%, Mo 19%; stretches Mo–O antisymmetrically"}, {"frequency_cm-1": 865, "symmetry": "A", "area_percent_of_strongest": 2, "kinetic_energy_and_motion": "O 81%, Mo 19%; stretches Mo–O antisymmetrically"}, {"frequency_cm-1": 889, "symmetry": "A", "area_percent_of_strongest": 30, "kinetic_energy_and_motion": "O 82%, Mo 18%; stretches Mo–O antisymmetrically"}, {"frequency_cm-1": 904, "symmetry": "B", "area_percent_of_strongest": 1, "kinetic_energy_and_motion": "O 82%, Mo 18%; stretches Mo–O antisymmetrically"}, {"frequency_cm-1": 948, "symmetry": "B", "area_percent_of_strongest": 25, "kinetic_energy_and_motion": "O 87%; stretches Mo–O antisymmetrically"}, {"frequency_cm-1": 975, "symmetry": "B", "area_percent_of_strongest": 29, "kinetic_energy_and_motion": "O 97%; stretches Mo–O"}, {"frequency_cm-1": 977, "symmetry": "A", "area_percent_of_strongest": 100, "kinetic_energy_and_motion": "O 94%; stretches Mo–O symmetrically"}, {"frequency_cm-1": 987, "symmetry": "B", "area_percent_of_strongest": 8, "kinetic_energy_and_motion": "O 92%; stretches Mo–O"}, {"frequency_cm-1": 988, "symmetry": "A", "area_percent_of_strongest": 29, "kinetic_energy_and_motion": "O 97%; stretches Mo–O"}], "optical_modes_by_where_symmetry_allows_them": {"Raman and infrared": "29A + 28B"}, "mean_electronic_permittivity": 3.13}, "ground_state": {"method": "r²SCAN", "program": "dft", "energy_above_hull_meV_per_atom": 52, "magnetic_order": "none"}, "notes_on_the_results": {"notes": ["Its lines under 50 cm⁻¹ aren't counted among the strongest, in the shares or in the efficiencies. They lie close to the laser's own line, and their areas go nearly as the inverse square of an unsure frequency. As calculated, and in percent of the strongest line above 50 cm⁻¹, the area is 11 at 21 cm⁻¹.", "A spectrum might not resolve the strongest and the line at 975.5 cm⁻¹. As one line, they would have an efficiency of 306 × 10⁻⁹ per cm and steradian, but only vibrations that symmetry makes equal count as one line here.", "In the vibration at 977 cm⁻¹, with the largest move of an atom taken as 0.1 Å, the first-order changes of length include −0.05 to +0.11 Å for Mo–O (1.73 to 1.90 Å long, and changing most at 1.74) and −0.08 to −0.03 Å for Zn–O (1.96 to 2.05 Å long, and changing most at 2.00).", "Polar modes are given at their transverse frequencies, with only the Raman area that is scattered within about 15 cm⁻¹ of those. Their longitudinal and oblique waves scatter at other frequencies, up to 996 cm⁻¹, and are left out of the lines, the total and the shares.", "The remaining notes are on the crystal's structure and ground state.", "The crystal's relaxation moved far from the starting structure."]}, "run_times": {"this_property": ["r²SCAN DFPT Γ-point phonons, permittivity and Born charges with their ground state (20 atoms, 36 k-points, further k-points of its own for the field's response): 78 s on 16 vCPUs (AMD EPYC).", "r²SCAN DFPT Raman tensors and χ⁽²⁾ with their ground state (20 atoms, 12 k-points, 36-point k-mesh for the density and further k-points of its own for the field's response): 1.7 min on 16 vCPUs (AMD EPYC).", "Together these used 48 vCPU-minutes."]}}